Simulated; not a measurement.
{"formula": "Sc2CuZn", "space_group": "Fm-3m", "property": "relaxed structure and formation energy", "method": {"name": "r²SCAN", "program": "dft", "known_error": "On alloys and other crystals with few anions or none in our tests, it missed measured formation enthalpies by 0.05 eV per atom and volumes by 1.5% on average. Its competing phases and elements may have used any of our builds. Put on one zero, their energies agreed within 0.13 meV per atom in nine of ten, but about one magnetic run in fifty ended in another state."}, "notes": ["A learned potential took the relaxation's first steps, and DFT finished it. No distortion of lower symmetry was looked for, except any that an order of spins or orbitals brings, so the crystal may be unstable against one.", "The hull is built from a list of measured and predicted phases of these elements, in the same method. Most of those were relaxed by a learned potential and then loosely by DFT, which in a few left the potential's cell as it was.", "In our tests the cohesive energies of 22 transition metals missed by 0.4 eV per atom on average, and a compound carries its elements' errors in proportion.", "The states at the Fermi level are averaged over about 0.1 eV.", "The formation energy is relative to hcp Sc (ferromagnetic in r²SCAN, unlike the real metal; the moments lower that metal by about 40 meV per Sc atom), fcc Cu and hcp Zn.", "Our list of phases has no other structure of this formula, so none was compared.", "The relaxed crystal is itself among the listed phases, one from the Materials Project."], "values": {"formation_energy_eV_per_atom": -0.327, "energy_above_hull_meV_per_atom": 11, "cohesive_energy_eV_per_atom": 3.68, "band_gap_eV": 0.0, "states_at_fermi_level_per_eV_per_atom": 0.69, "unenhanced_sommerfeld_coefficient_mJ_per_K2_per_mol_of_atoms": 1.62, "density_g_per_cm3": 5.12, "volume_Å3_per_atom": 17.73, "magnetic_order": "none", "dimensions_of_bonding": 3, "is_polar": false, "nearest_neighbours_Å": {"Sc–Cu": 2.85, "Sc–Zn": 2.85}, "neighbours": {"Sc": "4 Cu at 2.85 Å, 4 Zn at 2.85 Å and 6 Sc at 3.29 Å", "Cu": "8 Sc at 2.85 Å and 6 Zn at 3.29 Å", "Zn": "8 Sc at 2.85 Å and 6 Cu at 3.29 Å"}, "lowest_mixture_of_other_formulas": [{"formula": "ScCu", "space_group": "Pm-3m", "share_of_atoms": 0.5, "formation_energy_eV_per_atom": -0.27, "structure_is_from": "the Materials Project"}, {"formula": "ScZn", "space_group": "Pm-3m", "share_of_atoms": 0.5, "formation_energy_eV_per_atom": -0.407, "structure_is_from": "the Materials Project"}], "energy_above_that_mixture_meV_per_atom": 11}, "structure": {"cell": {"a": 6.571}, "sites": [["Sc", "8c", 0.25, 0.25, 0.25], ["Cu", "4a", 0, 0, 0], ["Zn", "4b", 0.5, 0.5, 0.5]], "relaxed_in": "r²SCAN", "before_relaxation": {"source": "a calculated one from the Materials Project", "space_group": "Fm-3m", "cell": {"a": 6.577}, "sites": [["Sc", "8c", 0.25, 0.25, 0.25], ["Cu", "4a", 0, 0, 0], ["Zn", "4b", 0.5, 0.5, 0.5]]}}, "notes_on_the_results": {"notes": ["No lower state came from starting with parallel or opposed spins."]}, "run_times": {"relaxation_and_ground_state": ["The learned potential PET-MAD, first guess at the structure, which DFT may not use (4 atoms): 8 s on 4 vCPUs (AMD EPYC).", "r²SCAN single point, 11 runs: from 4 s (4 atoms, 432 k-points, light settings) to 15 s (8 atoms, 256 k-points, spin-polarised, light settings) on 4 vCPUs (AMD EPYC), summing to 92 s.", "r²SCAN relaxation, 2 runs (4 atoms, 4 steps): 7 s (8×8×8 k-mesh) and 11 s (14×14×14 k-mesh) on 4 vCPUs (AMD EPYC).", "r²SCAN single point with band energies (4 atoms, 9×9×9 k-mesh, bands at 108 k-points): 7 s on 4 vCPUs (AMD EPYC).", "Together these used 8.3 vCPU-minutes."]}}